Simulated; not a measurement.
{"formula": "Cs3YF6", "space_group": "P2_1/c", "property": "effective masses", "method": {"name": "r²SCAN without spin–orbit coupling or phonons, as the bare bands' conductivity masses, averaged over each edge's carriers at 300 K", "program": "The DFT code and BoltzTraP2 26.3.1", "known_error": "We have no test on bands as narrow as its holes', whose masses depend strongly on the functional, and whose real carriers often hop as small polarons, while in our tests the electrons' masses of 12 semiconductors were 8% off HSE06's."}, "notes": ["A carrier's mass is the harmonic mean over directions.", "The distance to the next band is the least at one k-point, among the states within 0.1 eV of the edge.", "Coordinates of k are in the reciprocal axes of the conventional cell.", "The remaining notes are on the crystal's structure and ground state.", "The gap of a halide in r²SCAN is typically 25 to 35% too narrow, by our tests."], "caution": "The crystal's structure or ground state is in some doubt; see the notes after the results.", "values": {"electron_mass_mₑ": 0.5, "electron_masses_by_direction_mₑ": {"at 17° from the normal to the ab plane": 0.48, "across that direction": 0.51}, "electron_density_of_states_mass_mₑ": 0.49, "effective_density_of_conduction_states_at_300_K_per_cm3": 8.6e+18, "conduction_bottom_at": "Γ", "distance_to_the_next_conduction_band_eV": 1.2, "hole_mass_mₑ": 20, "hole_masses_by_direction_mₑ": {"along b": 16, "at 3° from the normal to the ab plane": 20, "at 3° from a": 31}, "hole_density_of_states_mass_mₑ": 22, "effective_density_of_valence_states_at_300_K_per_cm3": 2.6e+21, "valence_top_at": "zone-boundary point k = (0, 0.5, 0.5)", "distance_to_the_next_valence_band_eV": 0.0}, "structure": {"cell": {"a": 6.886, "b": 7.093, "c": 11.937, "beta": 125.22}, "sites": [["Cs", "2a", 0, 0, 0], ["Cs", "4e", 0.2348, 0.0411, 0.748], ["Y", "2d", 0.5, 0, 0.5], ["F", "4e", 0.2064, 0.1752, 0.4594], ["F", "4e", 0.2683, 0.7537, 0.4366], ["F", "4e", 0.3857, 0.0479, 0.29]], "relaxed_in": "r²SCAN", "starting_structure": "a calculated one from the Open Quantum Materials Database"}, "ground_state": {"method": "r²SCAN", "program": "dft", "energy_above_hull_meV_per_atom": 7, "magnetic_order": "none"}, "notes_on_the_results": {"notes": ["Two bands meet at the valence top, to within 5 meV.", "The interpolation failed our checks on a uniform k-mesh of 120 points, so these masses are from one of 288, with any finer points near the band edges.", "The remaining notes are on the crystal's structure and ground state.", "The crystal lies 7 meV per atom above another structure of this formula, one built by analogy with a form of Cs₃ErCl₆, in space group C2/c."]}, "run_times": {"this_property": ["r²SCAN single point with band energies, 11 runs (20 atoms, 24 k-points): from 10 s (bands at 39 k-points) to 2.0 min (bands at 753 k-points) on 16 vCPUs (Intel Xeon), summing to 7.0 min.", "r²SCAN single point with band energies, 2 runs (20 atoms, 24 k-points, bands at 1 k-point): 17 to 18 s each on 4 vCPUs (Intel Xeon).", "BoltzTraP2, band interpolation and Boltzmann transport (20 atoms, 22 bands, 375 irreducible k-points): 7 s on 4 vCPUs (AMD EPYC).", "BoltzTraP2, band interpolation and Boltzmann transport (20 atoms, 22 bands, 1,437 irreducible k-points): 70 s on 32 vCPUs (Intel Xeon).", "Together these used 2.5 vCPU-hours."]}}